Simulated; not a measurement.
{"formula": "Ca2Mg2Zn15", "space_group": "R-3m", "property": "electric field gradients and quadrupole couplings", "method": {"name": "r²SCAN", "program": "dft", "known_error": "In our tests on 74 crystals, 83 quadrupole couplings of various elements lay typically 10% from the measured ones, and within 25% four times in five, though small ones can be far off."}, "notes": ["The gradients are for atoms at rest. Vzz is the tensor's principal value of largest size. A coupling is the size of eQVzz/h, for the isotope's tabulated quadrupole moment Q (Stone, IAEA, INDC(NDS)-0833, 2021). A site's number counts its element's sites in the structure's order."], "caution": "Some of these results are doubtful; see the notes after them.", "values": {"sites": {"Ca": {"Vzz_1e21_V_per_m2": 0.33, "asymmetry": 0.0, "isotope": "43Ca", "quadrupole_coupling_size_MHz": 0.324, "highest_NQR_line_MHz": 0.069}, "Mg": {"Vzz_1e21_V_per_m2": 0.65, "asymmetry": 0.0, "isotope": "25Mg", "quadrupole_coupling_size_MHz": 3.14, "highest_NQR_line_MHz": 0.941}, "Zn1": {"Vzz_1e21_V_per_m2": 1.03, "asymmetry": 0.28, "Vzz_axis": "at right angles to c", "isotope": "67Zn", "quadrupole_coupling_size_MHz": 3.05, "highest_NQR_line_MHz": 0.901}, "Zn2": {"Vzz_1e21_V_per_m2": 1.87, "asymmetry": 0.72, "Vzz_axis": "at right angles to c", "isotope": "67Zn", "quadrupole_coupling_size_MHz": 5.53, "highest_NQR_line_MHz": 1.53}, "Zn3": {"Vzz_1e21_V_per_m2": 1.21, "asymmetry": 0.3, "Vzz_axis": "at 90° to its shortest bond (to Zn)", "isotope": "67Zn", "quadrupole_coupling_size_MHz": 3.57, "highest_NQR_line_MHz": 1.05}}}, "structure": {"cell": {"a": 9.07, "c": 13.144}, "sites": [["Ca", "6c", 0, 0, 0.3454], ["Mg", "6c", 0, 0, 0.1057], ["Zn", "9d", 0.5, 0, 0.5], ["Zn", "18f", 0.297, 0, 0], ["Zn", "18h", 0.1623, 0.8377, 0.4858]], "relaxed_in": "r²SCAN", "starting_structure": "a calculated one from the Alexandria database"}, "ground_state": {"method": "r²SCAN", "program": "dft", "energy_above_hull_meV_per_atom": 29, "magnetic_order": "none"}, "notes_on_the_results": {"notes": ["At Zn1, a coarser mesh of k-points changes the gradient by 5%.", "At Zn3, a coarser mesh of k-points changes the gradient by 6%.", "At Ca and Mg, a coarser mesh of k-points may change the gradient by up to a quarter, or by 0.04 × 10²¹ V/m² where it is small."]}, "run_times": {"this_property": ["r²SCAN single point with electric field gradients, 2 runs (19 atoms): 15 s (400 k-points) and 24 s (720 k-points) on 16 vCPUs (AMD EPYC)."]}}